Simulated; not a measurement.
{"formula": "Sc6IrTe2", "space_group": "P-62m", "property": "a calculation that gave no result", "of": {"calculation": "magnetocrystalline anisotropy", "settings": {"functional": "r2SCAN", "self-consistent": false}}, "method": {"name": "magnetocrystalline anisotropy, for the crystal as relaxed in r²SCAN", "program": "dft"}, "caution": "The crystal's structure or ground state is in some doubt; see the notes after the results.", "structure": {"cell": {"a": 7.747, "c": 3.832}, "sites": [["Sc", "3f", 0.3874, 0, 0], ["Sc", "3g", 0.7597, 0, 0.5], ["Ir", "1a", 0, 0, 0], ["Te", "2d", "1/3", "2/3", 0.5]], "relaxed_in": "r²SCAN", "starting_structure": "a calculated one from the Materials Cloud three-dimensional crystals database, as copied in the data set Massive Atomic Diversity"}, "ground_state": {"method": "r²SCAN", "program": "dft", "energy_above_hull_meV_per_atom": 8, "magnetic_order": "ferromagnetic", "kind_of_order_is_decided_in_this_method": false}, "notes_on_the_results": {"notes": ["The anisotropy is not settled, since the spins' response to spin–orbit coupling could not be solved.", "The remaining notes are on the crystal's structure and ground state.", "The magnetic order is undecided, since the lowest states are too close to rank with confidence. DFT often gives a metal weak moments that the real one lacks, so this one's may not be real."]}, "run_times": {"this_calculation": ["r²SCAN single point with force-theorem magnetic anisotropy, stopped by an error (9 atoms, 250 k-points, spin-polarised): 38 s on 16 vCPUs (AMD EPYC)."]}}